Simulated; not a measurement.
{"formula": "K3FeO3", "space_group": "C2/m", "property": "magnetic ground state among collinear orders", "method": {"name": "r²SCAN+U (U = 2.5 eV on Fe)", "program": "dft", "known_error": "On oxides and halides with a U in our tests, it told rightly whether a magnet has a net moment or is an antiferromagnet in 158 of 184, missed measured ordered moments by 0.3 μB on average, and gave an order to 10 of 11 that really have none. Its competing phases and elements may have used one too. Put on one zero, their energies agreed within 0.13 meV per atom in nine of ten, but about one magnetic run in fifty ended in another state."}, "notes": ["The moments are spins alone, and a site's is that within a sphere whose radius is about 0.4 of its atom's shortest bond.", "A label such as O2 counts that element's sites, in the structure's order.", "A real form can lie above another if it is made at high pressure or temperature. DFT can also misrank two forms, as r²SCAN puts rutile above anatase, and hcp Co above bcc.", "In our tests on oxides, the gap in r²SCAN with a U missed measured ones by 0.5 eV on average, and was about as often too wide as too narrow."], "caution": "Some of these results are doubtful; see the notes after them.", "structure": {"cell": {"a": 7.137, "b": 11.074, "c": 6.473, "beta": 102.05}, "sites": [["K", "4g", 0, 0.1885, 0], ["K", "4h", 0, 0.2606, 0.5], ["K", "4i", 0.3736, 0, 0.1457], ["Fe", "4i", 0.1702, 0, 0.6436], ["O", "4i", 0.0978, 0, 0.3353], ["O", "8j", 0.2057, 0.3624, 0.2344]], "relaxed_in": "r²SCAN+U (U = 2.5 eV on Fe)", "starting_structure": "a measured one from the Crystallography Open Database"}, "values": {"magnetic_order": "antiferromagnetic", "kind_of_order_is_decided_in_this_method": true, "net_moment_μB_per_formula_unit": 0.0, "site_moments_μB": {"Fe": [3.65, -3.65], "O2": [0.21, -0.21]}, "list_of_orders": [{"order": "spins opposed in all of the Fe–Fe pairs at 2.80 Å, all at 5.38 Å, all at 5.64 Å and none at 6.02 Å", "energy_meV_per_magnetic_atom": -45}, {"order": "the ground state's order (spins opposed in all of the Fe–Fe pairs at 2.80 Å, all at 5.38 Å, all at 5.64 Å and all at 6.02 Å)", "energy_meV_per_magnetic_atom": -45}, {"order": "spins opposed in all of the Fe–Fe pairs at 2.80 Å, none at 5.38 Å, none at 5.64 Å and half at 6.02 Å", "energy_meV_per_magnetic_atom": -45}, {"order": "spins opposed in all of the Fe–Fe pairs at 2.80 Å, all at 5.38 Å, none at 5.64 Å and none at 6.02 Å", "energy_meV_per_magnetic_atom": -44}, {"order": "parallel spins", "energy_meV_per_magnetic_atom": 0}]}, "ground_state": {"method": "r²SCAN+U", "program": "dft", "energy_above_hull_meV_per_atom": 10}, "notes_on_the_results": {"notes": ["By their coarse meshes of k-points, the list's energies can be several meV off.", "The crystal lies 10 meV per atom above another structure of this formula, one built by analogy in space group Cmc2_1.", "Spins are opposed in all of the Fe–Fe pairs at 2.73 Å. The spins form alternating (110) layers, 2.0 to 3.9 Å apart.", "This is the lowest state found from 13 collinear starts. The list's distances and energies, per Fe, are from rougher runs with fewer k-points, on the structure relaxed from parallel spins. With the two compared states relaxed and with the full k-points, this state lies 51 meV per Fe below parallel spins. The order that is lowest in the list has no final run to set against this one, so the pattern of the opposed spins is in doubt. The list leaves out further states, from −44 up."]}}